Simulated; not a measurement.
{"formula": "Cd2As2O7", "space_group": "C2/m", "property": "band gap under pressure", "method": {"name": "r²SCAN, from cells of slightly less and more volume with the shape and atoms relaxed, at 0 K", "program": "dft", "known_error": "In our tests of r²SCAN on nine mostly stiff crystals without moments, the gap's dE/d ln V was on average 1.0 eV from the measured one and its dE/dP 7 meV per GPa, though a soft crystal's error per GPa can be many times that."}, "notes": ["The remaining notes are on the crystal's structure and ground state.", "A real form can lie above another if it is made at high pressure or temperature. DFT can also misrank two forms, as r²SCAN puts rutile above anatase, and hcp Co above bcc.", "The gap in r²SCAN is typically 20 to 30% too narrow, by our tests."], "caution": "The crystal's structure or ground state is in some doubt; see the notes after the results.", "structure": {"cell": {"a": 7, "b": 9.067, "c": 4.871, "beta": 101.73}, "sites": [["Cd", "4g", 0, 0.3039, 0], ["As", "4i", 0.227, 0, 0.41], ["O", "2c", 0, 0, 0.5], ["O", "4i", 0.3853, 0, 0.7168], ["O", "8j", 0.2355, 0.1544, 0.2236]], "relaxed_in": "r²SCAN", "starting_structure": "a measured one from the Crystallography Open Database"}, "values": {"gap_slope_with_pressure_meV_per_GPa": 30.7, "gap_slope_with_log_volume_eV": -3.12, "least_direct_gap_slope_with_log_volume_eV": -5.76, "hydrostatic_bulk_modulus_GPa": 102}, "ground_state": {"method": "r²SCAN", "program": "dft", "energy_above_hull_meV_per_atom": 7, "band_gap_eV": 2.54, "magnetic_order": "none"}, "notes_on_the_results": {"notes": ["With 2% less and more volume (steps of 0.02 in ln V), and the shape and atoms relaxed, the pressure changes by +2.09 and −1.98 GPa, which is a bulk modulus of 102 GPa. Each 1% of volume changes a by 0.25%, b by 0.52% and c by 0.29%, and the angles too.", "The r²SCAN gap changes by +61 meV when squeezed and by −64 meV when stretched, so dE/d ln V is −3.12 eV and dE/dP is 30.7 meV per GPa.", "The least direct gap changes by +114 meV when squeezed and by −117 meV when stretched, so its dE/d ln V is −5.76 eV and its dE/dP is 56.6 meV per GPa.", "The remaining notes are on the crystal's structure and ground state.", "The crystal lies 7 meV per atom above another structure of this formula, one built by analogy with a form of Cd₂V₂O₇, in space group P-1."]}, "run_times": {"this_property": ["r²SCAN relaxation in a fixed cell, 7 runs (11 atoms, 288 k-points): from 12 s (2 steps) to 24 s (6 steps) on 16 vCPUs (AMD EPYC), summing to 1.9 min.", "r²SCAN single point with band energies, 3 runs (11 atoms): from 10 s (60 k-points, bands at 44 k-points) to 14 s (75 k-points, bands at 74 k-points) on 4 vCPUs (AMD EPYC), summing to 36 s.", "Together these used 33 vCPU-minutes."]}}